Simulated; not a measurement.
{"formula": "HfNiGa2", "space_group": "I4mm", "property": "Bader charges", "method": {"name": "r²SCAN, with Bader's analysis of the density", "program": "our DFT code", "known_error": "In our tests on over 100 crystals, our DFT code's and VASP's mean charges of an element differed by 0.01 e in the median, and by about 0.3 e at most, in perchlorates, where our DFT code's match a calculation with all the electrons."}, "notes": ["Sites are numbered by element in the order of the structure's list, and are given only where an element's atoms differ by 0.05 e or more.", "A Bader charge is not an oxidation state: in a salt it's usually smaller, and in an alloy it also counts how the atoms share the space.", "Our own script averages the atoms' charges, and gives any maximum of the density on a bond between two like atoms of a non-metal or metalloid to those atoms.", "Electrons between the atoms, as in an electride, count as an atom's unless the density has a maximum there.", "The values leave out spin–orbit coupling."], "structure": {"cell": {"a": 12.2, "c": 8.041}, "sites": [["Hf", "2a", 0, 0, 0], ["Hf", "2a", 0, 0, 0.4375], ["Hf", "8c", 0.203, 0.203, 0.5671], ["Hf", "8d", 0.2865, 0, 0.0591], ["Ni", "4b", 0, 0.5, 0.332], ["Ni", "8c", 0.1624, 0.1624, 0.9043], ["Ni", "8d", 0.2168, 0, 0.4154], ["Ga", "8c", 0.1334, 0.1334, 0.2195], ["Ga", "8d", 0.1579, 0, 0.7266], ["Ga", "8d", 0.3824, 0, 0.5791], ["Ga", "16e", 0.1416, 0.3517, 0.3153]], "relaxed_in": "r²SCAN", "starting_structure": "a measured one from the Crystallography Open Database"}, "values": {"mean_charges_e": {"Hf": 1.52, "Ni": -0.87, "Ga": -0.32}, "charges_of_unlike_sites_e": {"Hf1": 1.46, "Hf2": 1.54, "Hf3": 1.55, "Hf4": 1.49, "Ni1": -0.57, "Ni2": -0.98, "Ni3": -0.91, "Ga1": -0.45, "Ga2": -0.28, "Ga3": 0.05, "Ga4": -0.47}, "mean_basin_volumes_Å3": {"Hf": 14.1, "Ni": 14.5, "Ga": 15.6}}, "ground_state": {"method": "r²SCAN", "program": "our DFT code", "energy_above_hull_meV_per_atom": 0, "magnetic_order": "none"}, "run_times": {"this_property": ["Our DFT code, r²SCAN single point with Bader charges (40 atoms, 160 k-points): 2.6 min on 16 vCPUs (AMD EPYC)."]}}